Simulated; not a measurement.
{"formula": "ScPS4", "space_group": "P-1", "property": "band gap", "method": {"name": "HSE06, without phonons or spin–orbit coupling, but for the values that name the coupling", "program": "dft", "known_error": "In our tests on 150 semiconductors to which it gave 1 to 4 eV, HSE06 missed the measured gap by 0.3 eV on average, and was up to about 1 eV too narrow in ionic ones."}, "notes": ["HSE06's band edges were sought on its k-mesh, at points where the ground state's bands lie at or near their edges, and where its own levels pointed to a narrower gap. So a place that symmetry doesn't fix is usually taken from those bands, and is only rough.", "Coordinates of k are in the reciprocal axes of the conventional cell."], "structure": {"cell": {"a": 6.199, "b": 6.452, "c": 6.679, "alpha": 85.72, "beta": 88.61, "gamma": 81.59}, "sites": [["Sc", "2i", 0.2056, 0.1967, 0.0648], ["P", "2i", 0.3095, 0.7653, 0.8086], ["S", "2i", 0.0835, 0.0285, 0.7451], ["S", "2i", 0.1161, 0.5366, 0.7827], ["S", "2i", 0.4031, 0.7817, 0.0998], ["S", "2i", 0.423, 0.2612, 0.3677]], "relaxed_in": "r²SCAN+rVV10", "starting_structure": "a calculated one from the Materials Project"}, "values": {"band_gap_eV": 2.73, "gap_type": "indirect", "valence_top_at": "near k = (−0.34, 0.09, 0.15)", "conduction_bottom_at": "near k = (0.08, 0.03, 0.27)", "least_direct_gap_eV": 2.89, "least_direct_gap_at": "Γ", "band_gap_with_spin_orbit_eV": 2.73}, "ground_state": {"method": "r²SCAN+rVV10", "program": "dft", "energy_above_hull_meV_per_atom": 0, "band_gap_eV": 1.99, "magnetic_order": "none"}, "notes_on_the_results": {"notes": ["Spin–orbit coupling doesn't change the gap in r²SCAN on this structure, and so is taken not to change HSE06's."]}, "run_times": {"this_property": ["HSE06 single point with band energies (12 atoms, 48 k-points, bands at 4 k-points): 2.4 min on 16 vCPUs (AMD EPYC).", "r²SCAN single point (12 atoms, 36 k-points): 11 s on 4 vCPUs (Intel Xeon).", "r²SCAN single point (12 atoms, 150 k-points): 8 s on 16 vCPUs (Intel Xeon).", "r²SCAN single point with band energies, 2 runs (12 atoms, 36 k-points): 7 s (bands at 52 k-points) and 9 s (bands at 147 k-points) on 16 vCPUs (AMD EPYC).", "r²SCAN single point with band energies (12 atoms, 36 k-points, bands at 15 k-points): 15 s on 4 vCPUs (Intel Xeon).", "r²SCAN+SOC single point with band energies (12 atoms, 36 k-points, with a search for the band edges): 2.8 min on 16 vCPUs (AMD EPYC).", "Together these used 91 vCPU-minutes.", "Of these, the runs added for a study of the band edges with spin–orbit coupling used 53 vCPU-minutes."]}}